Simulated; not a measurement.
{"material": "amorphous Si₅₉Ge₂₄Al₁₇ oxide", "family": "silicate glasses and oxynitrides", "design": {"base": "Si", "second": "Al", "second_percent": 17, "third": "Ge", "third_percent": 24, "fourth": null, "fourth_percent": 0, "nitrogen": 0}, "nominal_atomic_percent": {"Al": 5.83, "Ge": 8.23, "O": 65.69, "Si": 20.24}, "method": "One cell of this glass, which learned potentials quenched from the melt and DFT then relaxed. One cell's values scatter about the glass's. Springs kept the hot anions from pairing. So fast a quench leaves more disorder than a real glass has, and the composition may really crystallise or unmix. VASP then calculated the cells in r²SCAN+rVV10 at one k-point, without spin. A cell counts as relaxed if no force is over 0.15 eV/Å. A learned potential proposes how the ions follow a strain or a field, and directions in which it slides are pinned. That can leave one cell's modulus a fifth too high. The moduli are Voigt's averages, an upper bound. Neighbours are counted within 1.32 times the cation's usual distance to its three nearest anions, and their means are over the cations. The mean bond length averages each kind of bond's median. The formation energy is from the elements' crystals and molecules, whose runs had their own cutoff and k-meshes, with no correction. The electrons' responses are plain r²SCAN's. The spectrum is of independent electrons on a finer mesh, with the empty bands raised by HSE06's shift. Tauc's line is fitted where α is 30,000 to 100,000 per cm, and no gap is given where it ends well below the cells' lowest transitions. The index is at 633 nm, from ε∞ in a finite field, with that spectrum's dispersion.", "check_against_measurements": {"summary": "Against measurements on dense films and bulk glasses of oxides and oxynitrides, this method's mean error, and its root-mean-square error in a change, were: density 1% low and 5% (45 cases); Young's modulus 18% low and 21% (29 cases); index 1% high and 3% (34 cases); dielectric constant κ 3% low and 37% (76 cases); Tauc gap 13% low and 23% (31 cases, and 1 with no value). Over amorphous materials of all sorts, they were 1% high and 2% for 50 bond lengths, and 1% high and 13% for 53 coordination numbers. No formation energy or thermal conductivity was compared.", "properties": {"density": {"bar": "met", "least_change_taken_as_resolved": "12%"}, "Young's modulus": {"bar": "missed, with an error in a change of 21% (23% among films), against a bar of 11% and 64% for predicting no change", "least_change_taken_as_resolved": "26%"}, "refractive index": {"bar": "missed, with an error in a change of 4.1% among films, against a bar of 3.5% and 19% for predicting no change", "least_change_taken_as_resolved": "7%"}, "dielectric constant κ": {"bar": "missed, with an error in a change of 37% (45% among films), against a bar of 15% and 90% for predicting no change", "least_change_taken_as_resolved": "57%"}, "Tauc gap": {"bar": "missed, with an error in a change of 23%, against a bar of 9% and 39% for predicting no change", "least_change_taken_as_resolved": "26%"}, "mean bond length": {"bar": "missed, with an error in a change of 2.7% among films, against a bar of 2% and 22% for predicting no change", "least_change_taken_as_resolved": "4%"}, "mean coordination number": {"bar": "missed, with an error in a change of 13% (15% among films), against a bar of 10% and 69% for predicting no change", "least_change_taken_as_resolved": "17%"}}}, "atoms_in_the_cell": {"Al": 6, "Ge": 8, "O": 65, "Si": 20}, "density_g_per_cm3": 2.807, "youngs_modulus_gpa": 73.876, "mean_coordination": 4.088, "mean_bond_length_angstrom": 1.683, "formation_energy_ev_per_atom": -2.678, "static_dielectric_constant": 4.926, "refractive_index": 1.55, "tauc_gap_ev": 5.512, "bulk_modulus_gpa": 42.868, "shear_modulus_gpa": 30.458, "electronic_dielectric_constant": 2.371, "hse06_gap_between_levels_at_gamma_ev": 5.008, "failures": [], "structure_from_the_learned_potential": {"cubic_cell_side_angstrom": 11.23, "positions_angstrom": {"Al": [[0.326, 7.028, 3.106], [9.989, 0.318, 10.243], [11.029, 5.3, 8.183], [0.534, 1.691, 4.036], [6.042, 8.298, 0.664], [10.25, 2.891, 9.404]], "Ge": [[3.243, 9.164, 1.688], [7.061, 9.641, 3.34], [7.175, 1.453, 9.732], [5.589, 8.819, 5.881], [5.906, 6.444, 9.41], [9.044, 7.921, 1.548], [7.916, 4.208, 8.331], [5.374, 5.267, 1.014]], "O": [[7.534, 8.937, 1.669], [9.933, 9.166, 8.997], [3.743, 4.973, 1.626], [6.809, 0.053, 3.095], [9.681, 4.136, 8.13], [10.952, 10.497, 7.003], [10.38, 1.314, 8.533], [7.467, 5.783, 8.861], [2.833, 6.093, 6.123], [10.558, 10.504, 0.284], [4.705, 4.518, 6.44], [4.777, 6.548, 8.09], [1.496, 8.192, 6.9], [3.11, 3.109, 10.269], [0.586, 3.955, 9.307], [4.565, 0.248, 4.197], [5.23, 5.216, 10.484], [10.49, 5.522, 3.473], [8.407, 8.917, 4.26], [8.573, 6.348, 4.933], [2.981, 9.556, 3.337], [8.425, 2.355, 1.581], [5.705, 8.833, 4.12], [5.664, 1.944, 10.475], [9.206, 7.74, 11.075], [1.117, 7.277, 4.539], [10.586, 8.178, 2.289], [1.966, 0.79, 3.763], [2.756, 4.934, 8.399], [1.606, 1.013, 7.721], [11.146, 1.576, 5.732], [10.698, 1.434, 2.606], [2.033, 5.451, 10.921], [8.421, 6.43, 2.231], [2.702, 7.488, 1.405], [9.583, 8.22, 6.502], [8.373, 10.388, 7.325], [4.817, 9.439, 1.071], [5.754, 10.224, 6.9], [10.341, 1.972, 11.015], [2.568, 10.434, 5.699], [6.96, 7.813, 6.322], [7.206, 0.545, 5.435], [8.209, 2.961, 9.624], [10.69, 3.8, 1.493], [1.078, 10.932, 9.836], [8.216, 4.134, 3.493], [6.776, 1.065, 8.082], [4.7, 2.748, 8.19], [8.24, 0.273, 10.34], [1.223, 5.652, 2.187], [5.78, 6.834, 1.544], [2.878, 9.884, 8.212], [6.495, 4.048, 1.441], [5.303, 2.062, 5.646], [0.575, 8.395, 10.666], [2.038, 10.112, 0.863], [6.21, 7.935, 10.2], [3.559, 0.717, 9.529], [6.329, 2.369, 3.414], [10.618, 6.57, 9.22], [0.317, 5.784, 6.65], [4.003, 8.338, 6.279], [0.909, 3.414, 3.776], [7.031, 3.554, 7.029]], "Si": [[0.786, 9.943, 11.13], [2.529, 5.919, 1.157], [3.785, 5.533, 7.272], [8.821, 5.598, 3.544], [10.403, 7.93, 9.979], [8.359, 7.849, 5.502], [2.729, 9.231, 6.744], [2.173, 4.324, 9.759], [4.277, 2.149, 9.611], [0.087, 0.846, 7.134], [1.389, 6.809, 6.041], [3.04, 10.949, 4.22], [5.987, 1.077, 4.382], [9.728, 9.543, 7.427], [0.263, 4.384, 2.752], [2.308, 0.026, 8.807], [7.336, 3.162, 2.491], [5.441, 3.128, 6.784], [10.041, 2.274, 1.43], [7.044, 11.204, 6.924]]}}, "structure_relaxed_by_dft": {"cubic_cell_side_angstrom": 11.152, "positions_angstrom": {"Al": [[0.359, 7.003, 3.051], [9.986, 0.243, 10.149], [10.972, 5.226, 8.077], [0.518, 1.686, 4.006], [6.027, 8.313, 0.614], [10.169, 2.852, 9.343]], "Ge": [[3.251, 9.134, 1.699], [7.025, 9.575, 3.312], [7.151, 1.42, 9.723], [5.527, 8.761, 5.836], [5.889, 6.457, 9.294], [8.999, 7.876, 1.512], [7.863, 4.181, 8.28], [5.37, 5.258, 0.965]], "O": [[7.508, 8.915, 1.63], [9.905, 9.133, 8.956], [3.744, 4.948, 1.586], [6.777, 0.071, 3.065], [9.618, 4.082, 8.043], [10.907, 10.411, 6.924], [10.277, 1.288, 8.449], [7.451, 5.79, 8.747], [2.816, 6.053, 6.019], [10.436, 10.375, 0.363], [4.663, 4.464, 6.41], [4.725, 6.548, 8.002], [1.45, 8.099, 6.9], [3.1, 3.126, 10.24], [0.577, 3.907, 9.247], [4.539, 0.202, 4.183], [5.239, 5.191, 10.353], [10.434, 5.514, 3.435], [8.36, 8.843, 4.245], [8.489, 6.264, 4.92], [2.933, 9.471, 3.352], [8.35, 2.295, 1.527], [5.663, 8.745, 4.072], [5.628, 1.903, 10.462], [9.149, 7.611, 10.967], [1.114, 7.299, 4.491], [10.546, 8.148, 2.234], [1.958, 0.8, 3.732], [2.703, 4.925, 8.316], [1.577, 1.038, 7.705], [11.047, 1.586, 5.681], [10.613, 1.404, 2.593], [2.011, 5.465, 10.824], [8.354, 6.402, 2.221], [2.691, 7.468, 1.399], [9.529, 8.119, 6.485], [8.328, 10.301, 7.273], [4.814, 9.448, 1.076], [5.704, 10.164, 6.861], [10.303, 1.913, 10.926], [2.496, 10.384, 5.701], [6.893, 7.753, 6.304], [7.178, 0.552, 5.405], [8.164, 2.953, 9.598], [10.601, 3.769, 1.46], [0.947, 10.879, 9.813], [8.223, 4.061, 3.441], [6.747, 1.06, 8.063], [4.639, 2.675, 8.165], [8.226, 0.223, 10.279], [1.232, 5.614, 2.158], [5.749, 6.841, 1.472], [2.782, 9.812, 8.221], [6.495, 4.049, 1.406], [5.239, 2.01, 5.624], [0.595, 8.311, 10.619], [2.048, 10.082, 0.859], [6.183, 7.963, 10.07], [3.467, 0.704, 9.576], [6.26, 2.368, 3.387], [10.591, 6.517, 9.097], [0.297, 5.697, 6.524], [3.934, 8.305, 6.241], [0.907, 3.397, 3.747], [6.97, 3.499, 6.997]], "Si": [[0.751, 9.85, 11.127], [2.531, 5.9, 1.137], [3.748, 5.512, 7.195], [8.766, 5.55, 3.517], [10.358, 7.849, 9.896], [8.295, 7.768, 5.487], [2.659, 9.172, 6.741], [2.153, 4.312, 9.69], [4.237, 2.118, 9.61], [0.072, 0.849, 7.076], [1.364, 6.757, 5.969], [3.001, 10.87, 4.222], [5.948, 1.064, 4.353], [9.684, 9.464, 7.373], [0.26, 4.356, 2.715], [2.227, 0.042, 8.81], [7.292, 3.123, 2.453], [5.382, 3.071, 6.766], [9.969, 2.227, 1.399], [7.005, 11.132, 6.895]]}}, "run_times": ["melt and quench on the learned potential PET-MAD-S 1.6 (with VASP's single points, to correct its pressure), 6 runs (97 to 99 atoms): 3,334 to 6,140 s each on 4 vCPUs (Intel Xeon).", "r²SCAN+rVV10 relaxation in VASP, 6 runs (97 to 99 atoms): 434 to 1,118 s each on 16 vCPUs (AMD EPYC, Intel Xeon).", "r²SCAN response to a field in VASP, 4 runs (99 atoms): 1,416 to 2,060 s each on 16 vCPUs (AMD EPYC, Intel Xeon).", "r²SCAN response to a field in VASP (again, by damped steps, as the Born charges had missed their sum rule), 4 runs (99 atoms): 1,408 to 2,611 s each on 16 vCPUs (AMD EPYC, Intel Xeon).", "r²SCAN+rVV10 force constants in VASP, 4 runs (99 atoms): 953 to 1,674 s each on 16 vCPUs (AMD EPYC, Intel Xeon).", "r²SCAN+rVV10 elastic constants in VASP, 6 runs (97 to 99 atoms): 1,324 to 3,629 s each on 16 vCPUs (AMD EPYC, Intel Xeon).", "HSE06 levels in VASP, 4 runs (99 atoms): 147 to 240 s each on 16 vCPUs (AMD EPYC, Intel Xeon).", "r²SCAN optical spectrum in VASP, 4 runs (99 atoms): 537 to 748 s each on 16 vCPUs (AMD EPYC, Intel Xeon)."]}